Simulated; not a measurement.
{"material": "amorphous Hf₀.₇Ga₀.₃O₁.₈₅ on Si₃Ge", "family": "amorphous insulators on silicon, germanium and other cubic channels", "design": {"channel": "Si3Ge", "host": "Hf", "guest": "Ga", "share": 0.3, "nitrogen": 0}, "what": "one periodic stack of amorphous Hf₀.₇Ga₀.₃O₁.₈₅ and Si₃Ge(001), with two interfaces", "formula": "Ga12Hf28Ge24O90Si64", "method": "A stack is periodic, with two abrupt interfaces on Si₃Ge(001), and has no native oxide, interlayer, hydrogen or fixed charge. The insulator has just enough extra anions to take the electrons of the faces' cut bonds. The channel is an unstrained, ordered cell of eight atoms, and not a random alloy. The insulator was melted and quenched between the faces by the learned potential PET-MAD, with every mass set to 25 u, under restraints that keep the channel whole, its back bonds free of anions, the anions apart and the film unpolarised. Then r²SCAN relaxed it for up to about eight steps at one k-point, with the channel's inner planes held, and lined up the two sides by the potentials at their atoms. The insulator's edges are medians over 6 cells of the glass alone, which PET-MAD quenched and r²SCAN relaxed. They are from PBE0 with 1/ε∞ of exact exchange, in one snapshot of PET-MAD's zero-point and 300 K vibrations. The channel's edges are HSE06's at r²SCAN's lattice, with the valence edge raised as spin–orbit coupling raises r²SCAN's. The code is our DFT code, but for the channel's lattice and spin–orbit shift and the glass's ε∞, which are VASP's.", "check_against_measurements": {"summary": "This method failed its check, against internal photoemission from one group on 12 channels and photoemission from seven groups on silicon. Between channels, a change in the insulator's conduction edge over the channel's valence edge was 0.68 eV off (root mean square), where 0.5 was allowed and predicting no change gives 0.70. A change of insulator was 0.69 eV off for electrons, against 0.64, and 0.87 for holes, against 0.92. Without silica, both were about twice as far off as predicting no change. Against internal photoemission, the conduction edges of insulators other than silica lay 0.5 eV too low on silicon, on average, and 0.5 eV too high on germanium. Barriers for holes were 0.7 eV too high on average, and Al₂O₃'s and HfO₂'s on silicon 0.9 to 2.3 eV too high. Nine of the alloy channels weren't compared, SiGe among them. The channel's gap, which the barrier for electrons subtracts, is unchecked, as are the density, the permittivity and the bonds.", "properties": {}}, "caveats": ["The potential feels no long-range field, and it sets where the ions near the interface end up, and so the interface's dipole. Melting eight pairs again in r²SCAN moved their mean barriers by up to 0.7 eV, and the standard errors leave that out.", "A stack has a gap if r²SCAN gives it over 0.3 eV at its one k-point. The others are averaged in, and the mean is unsound if they are the majority.", "By our own rule, a cell is partly crystallised if its cations' strongest Bragg peak is over half a perfect crystal's. Glassy ones have 0.15 to 0.4 of it, and some lie between.", "The hybrid's gaps of these glasses can miss those of real films by about 2 eV either way. Silica's is 9.9 eV against a measured 8.9 (Afanas'ev and Stesmans, 2000)."], "against_photoemission": "This very pair wasn't compared. In the check's HfO₂ on Si, the insulator's conduction edge over the channel's valence edge is 0.65 eV below the median of 3 series of measurements (whose values span 0.1 eV), and the barrier for holes is 1.12 eV above the median of 6 series of measurements (whose values span 0.6 eV). In the check's Hf₀.₇Si₀.₃O₂ on Si, the insulator's conduction edge over the channel's valence edge is 0.37 eV below the median of 2 series of measurements (whose values span 0.5 eV), and the barrier for holes is 1.20 eV above the median of 2 series of measurements (whose values span 0.6 eV). In the check's Hf₀.₉Si₀.₁O₂ on Si, the insulator's conduction edge over the channel's valence edge is 0.25 eV below one group's measured value, and the barrier for holes is 0.63 eV above one group's measured value. This design may miss by another amount.", "this_stack": {"electron_barrier_ev": 1.496, "hole_barrier_ev": 3.557, "r2scan_gap_at_one_k_point_ev": 1.062}, "mean_of_all_stacks": {"electron_barrier_ev": 1.527, "hole_barrier_ev": 3.525, "percent_with_a_gap": 70.0}, "partly_crystallised": false, "strongest_bragg_peak_of_the_cations": 0.18, "mean_atom_of_the_channel_faces": {"bonds_to_insulator_anions": 2.0, "bonds_to_insulator_cations": 0.0, "bonds_along_the_face": 0.0, "share_with_under_four_bonds": 0.0}, "largest_force_left_ev_angstrom": 0.084, "quench_ps": 14.1, "structure_from_learned_potential": {"lattice_angstrom": [[10.99, 0.0, 0.0], [0.0, 10.99, 0.0], [0.0, 0.0, 29.389]], "sites_fractional": [["Si", 0.0323, 0.0202, 0.4758], ["Si", 0.2187, 0.2396, 0.4697], ["Si", 0.0187, 0.525, 0.4744], ["Si", 0.2418, 0.7177, 0.4727], ["Si", 0.515, 0.0252, 0.4705], ["Si", 0.7249, 0.2274, 0.4706], ["Si", 0.5147, 0.5309, 0.4701], ["Si", 0.726, 0.7255, 0.4668], ["Ge", 0.108, 0.3741, 0.4227], ["Si", 0.3724, 0.1346, 0.4252], ["Ge", 0.1257, 0.8669, 0.4279], ["Si", 0.3765, 0.6265, 0.4198], ["Ge", 0.6196, 0.3753, 0.4258], ["Si", 0.8779, 0.1222, 0.427], ["Ge", 0.6169, 0.8743, 0.4237], ["Si", 0.8807, 0.6296, 0.4235], ["Si", 0.992, 0.2455, 0.3749], ["Ge", 0.2519, 0.9993, 0.3774], ["Si", 0.0002, 0.7524, 0.3754], ["Ge", 0.2474, 0.4962, 0.3751], ["Si", 0.4974, 0.2521, 0.3757], ["Ge", 0.7524, 0.9982, 0.3766], ["Si", 0.4978, 0.7517, 0.3737], ["Ge", 0.7532, 0.4987, 0.3765], ["Si", 0.1236, 0.1264, 0.3272], ["Si", 0.3764, 0.3736, 0.3272], ["Si", 0.1236, 0.6264, 0.3272], ["Si", 0.3764, 0.8736, 0.3272], ["Si", 0.6236, 0.1264, 0.3272], ["Si", 0.8764, 0.3736, 0.3272], ["Si", 0.6236, 0.6264, 0.3272], ["Si", 0.8764, 0.8736, 0.3272], ["Si", 0.9986, 0.0014, 0.2815], ["Si", 0.2514, 0.2486, 0.2815], ["Si", 0.9986, 0.5014, 0.2815], ["Si", 0.2514, 0.7486, 0.2815], ["Si", 0.4986, 0.0014, 0.2815], ["Si", 0.7514, 0.2486, 0.2815], ["Si", 0.4986, 0.5014, 0.2815], ["Si", 0.7514, 0.7486, 0.2815], ["Ge", 0.1236, 0.3736, 0.2348], ["Si", 0.3764, 0.1264, 0.2348], ["Ge", 0.1236, 0.8736, 0.2348], ["Si", 0.3764, 0.6264, 0.2348], ["Ge", 0.6236, 0.3736, 0.2348], ["Si", 0.8764, 0.1264, 0.2348], ["Ge", 0.6236, 0.8736, 0.2348], ["Si", 0.8764, 0.6264, 0.2348], ["Si", 0.9986, 0.2486, 0.187], ["Ge", 0.2514, 0.0014, 0.187], ["Si", 0.9986, 0.7486, 0.187], ["Ge", 0.2514, 0.5014, 0.187], ["Si", 0.4986, 0.2486, 0.187], ["Ge", 0.7514, 0.0014, 0.187], ["Si", 0.4986, 0.7486, 0.187], ["Ge", 0.7514, 0.5014, 0.187], ["Si", 0.1236, 0.1264, 0.1402], ["Si", 0.3764, 0.3736, 0.1402], ["Si", 0.1236, 0.6264, 0.1402], ["Si", 0.3764, 0.8736, 0.1402], ["Si", 0.6236, 0.1264, 0.1402], ["Si", 0.8764, 0.3736, 0.1402], ["Si", 0.6236, 0.6264, 0.1402], ["Si", 0.8764, 0.8736, 0.1402], ["Si", 0.0037, 0.9978, 0.0941], ["Si", 0.2559, 0.2456, 0.0908], ["Si", 0.0019, 0.4985, 0.0929], ["Si", 0.2491, 0.7505, 0.0961], ["Si", 0.4988, 0.0042, 0.0943], ["Si", 0.7488, 0.2507, 0.0959], ["Si", 0.5024, 0.4973, 0.0943], ["Si", 0.757, 0.7439, 0.0929], ["Ge", 0.127, 0.371, 0.0448], ["Si", 0.3871, 0.1256, 0.0415], ["Ge", 0.1262, 0.8691, 0.0457], ["Si", 0.3736, 0.6243, 0.053], ["Ge", 0.6288, 0.3731, 0.0459], ["Si", 0.879, 0.1293, 0.0527], ["Ge", 0.6264, 0.8735, 0.0508], ["Si", 0.8825, 0.6221, 0.0434], ["Si", 0.9845, 0.2544, 0.0033], ["Ge", 0.2881, 0.9612, 0.9981], ["Si", 0.0223, 0.7297, 0.9973], ["Ge", 0.2391, 0.5233, 0.9997], ["Si", 0.535, 0.2327, 0.9964], ["Ge", 0.7423, 0.0184, 0.0041], ["Si", 0.4925, 0.7514, 0.0095], ["Ge", 0.7799, 0.4691, 0.9935], ["O", 0.2658, 0.2135, 0.862], ["O", 0.6516, 0.8022, 0.7962], ["O", 0.0507, 0.2577, 0.8861], ["Hf", 0.9727, 0.2833, 0.6401], ["Hf", 0.5117, 0.7298, 0.7508], ["Ga", 0.53, 0.4644, 0.7088], ["Hf", 0.6599, 0.0922, 0.8992], ["O", 0.663, 0.3698, 0.6849], ["O", 0.5228, 0.5318, 0.6431], ["O", 0.2175, 0.5983, 0.5945], ["Hf", 0.6102, 0.6347, 0.912], ["Ga", 0.3923, 0.9118, 0.8995], ["O", 0.9419, 0.3427, 0.8241], ["Ga", 0.4237, 0.2306, 0.7268], ["O", 0.2587, 0.1444, 0.5896], ["O", 0.4817, 0.3025, 0.8525], ["O", 0.5676, 0.7722, 0.6837], ["Hf", 0.3948, 0.8737, 0.5666], ["Ga", 0.4124, 0.1504, 0.8345], ["O", 0.4478, 0.9767, 0.6215], ["O", 0.8064, 0.68, 0.6877], ["O", 0.1288, 0.2784, 0.7679], ["O", 0.0518, 0.7756, 0.681], ["O", 0.934, 0.8159, 0.8393], ["O", 0.9715, 0.4489, 0.6204], ["Hf", 0.8507, 0.2753, 0.7697], ["O", 0.3365, 0.815, 0.7555], ["O", 0.9057, 0.4371, 0.7352], ["O", 0.4471, 0.7508, 0.895], ["O", 0.6903, 0.5585, 0.8501], ["O", 0.0055, 0.9693, 0.528], ["O", 0.3179, 0.5013, 0.9488], ["Hf", 0.6316, 0.6801, 0.6254], ["O", 0.7738, 0.2798, 0.5187], ["Ga", 0.804, 0.5747, 0.7358], ["Ga", 0.645, 0.3975, 0.6194], ["O", 0.2668, 0.2491, 0.9507], ["O", 0.0854, 0.7719, 0.7722], ["O", 0.626, 0.6235, 0.4835], ["O", 0.5325, 0.1468, 0.6873], ["O", 0.0455, 0.1513, 0.9718], ["O", 0.1358, 0.1242, 0.4888], ["Hf", 0.7152, 0.1866, 0.6821], ["Hf", 0.5496, 0.957, 0.6753], ["O", 0.1864, 0.7076, 0.8575], ["Ga", 0.8163, 0.1794, 0.564], ["O", 0.5439, 0.2754, 0.6016], ["O", 0.512, 0.7461, 0.5845], ["O", 0.4916, 0.3595, 0.7604], ["Hf", 0.8828, 0.8845, 0.9026], ["Hf", 0.1208, 0.7529, 0.6148], ["Ga", 0.924, 0.1571, 0.8632], ["O", 0.1267, 0.6345, 0.9823], ["O", 0.5097, 0.295, 0.9482], ["O", 0.6457, 0.139, 0.9815], ["O", 0.7364, 0.4992, 0.9347], ["O", 0.7722, 0.0242, 0.5636], ["O", 0.1476, 0.0081, 0.7605], ["O", 0.9518, 0.5449, 0.8728], ["O", 0.9809, 0.9107, 0.6167], ["Hf", 0.2783, 0.483, 0.5435], ["Hf", 0.3678, 0.3539, 0.9099], ["O", 0.7618, 0.8086, 0.6167], ["O", 0.7263, 1.0, 0.6706], ["Hf", 0.9913, 0.9292, 0.7863], ["O", 0.2432, 0.3286, 0.5128], ["O", 0.3911, 0.3633, 0.6824], ["O", 0.459, 0.975, 0.5176], ["Hf", 0.3414, 0.6228, 0.8623], ["O", 0.3177, 0.3975, 0.6022], ["Hf", 0.3228, 0.5365, 0.6532], ["O", 0.3979, 0.8439, 0.9842], ["Hf", 0.1996, 0.7196, 0.7203], ["Hf", 0.106, 0.0534, 0.5888], ["Ga", 0.7611, 0.712, 0.8287], ["O", 0.766, 0.9907, 0.8566], ["O", 0.923, 0.1106, 0.8009], ["O", 0.2576, 0.976, 0.9366], ["O", 0.7844, 0.2583, 0.6211], ["O", 0.5367, 0.9404, 0.746], ["O", 0.9607, 0.799, 0.9547], ["Hf", 0.1441, 0.1557, 0.7129], ["Hf", 0.3834, 0.2325, 0.6258], ["O", 0.4881, 0.5107, 0.8869], ["O", 0.2596, 0.4537, 0.8616], ["O", 0.7876, 0.237, 0.8886], ["O", 0.8917, 0.3527, 0.9798], ["O", 0.7877, 0.7806, 0.5119], ["O", 0.7326, 0.5332, 0.5965], ["Hf", 0.0377, 0.6468, 0.8259], ["O", 0.3087, 0.7595, 0.5185], ["O", 0.5085, 0.0171, 0.9175], ["O", 0.9689, 0.6971, 0.5804], ["O", 0.3432, 0.978, 0.8427], ["O", 0.0699, 0.1044, 0.6546], ["O", 0.9844, 0.1935, 0.5787], ["O", 0.8925, 0.2159, 0.7029], ["O", 0.1549, 0.5944, 0.4916], ["Hf", 0.5532, 0.4453, 0.8167], ["O", 0.1772, 0.5461, 0.7014], ["O", 0.2115, 0.8922, 0.5871], ["O", 0.8652, 0.912, 0.7411], ["O", 0.5731, 0.0856, 0.8336], ["O", 0.5794, 0.6713, 0.9767], ["O", 0.4394, 0.5049, 0.5171], ["O", 0.7393, 0.7571, 0.8912], ["Ga", 0.3092, 0.9668, 0.7806], ["O", 0.2762, 0.7303, 0.6585], ["Hf", 0.861, 0.8722, 0.5622], ["Hf", 0.8716, 0.8447, 0.6736], ["Ga", 0.9021, 0.5419, 0.577], ["O", 0.3678, 0.1294, 0.7738], ["O", 0.3051, 0.1486, 0.6878], ["Hf", 0.1342, 0.3438, 0.8323], ["O", 0.0054, 0.0213, 0.8883], ["O", 0.9527, 0.4871, 0.5208], ["O", 0.7748, 0.9883, 0.9444], ["O", 0.1091, 0.3234, 0.6845], ["O", 0.7212, 0.3641, 0.8086], ["O", 0.4486, 0.614, 0.8071], ["O", 0.4077, 0.5999, 0.7159], ["O", 0.6334, 0.5665, 0.7487], ["Ga", 0.0809, 0.4336, 0.7328], ["Hf", 0.8187, 0.4253, 0.8686], ["O", 0.8667, 0.6374, 0.7891], ["Hf", 0.161, 0.136, 0.919], ["Hf", 0.6735, 0.9962, 0.7893], ["O", 0.6224, 0.1231, 0.4819], ["O", 0.1119, 0.5071, 0.7913], ["O", 0.7108, 0.1524, 0.7533]]}, "structure_after_r2scan": {"lattice_angstrom": [[10.99, 0.0, 0.0], [0.0, 10.99, 0.0], [0.0, 0.0, 29.389]], "sites_fractional": [["Si", 0.0301, 0.019, 0.4738], ["Si", 0.2184, 0.2375, 0.467], ["Si", 0.0185, 0.5257, 0.4719], ["Si", 0.2423, 0.7176, 0.471], ["Si", 0.5131, 0.0246, 0.4686], ["Si", 0.7247, 0.225, 0.4687], ["Si", 0.5142, 0.5297, 0.4679], ["Si", 0.7264, 0.7241, 0.4647], ["Ge", 0.1072, 0.3737, 0.4216], ["Si", 0.3725, 0.134, 0.4239], ["Ge", 0.1242, 0.8659, 0.4274], ["Si", 0.3763, 0.6264, 0.4189], ["Ge", 0.6195, 0.3738, 0.4251], ["Si", 0.8774, 0.1216, 0.4261], ["Ge", 0.6153, 0.8733, 0.4231], ["Si", 0.8812, 0.6302, 0.422], ["Si", 0.9914, 0.2446, 0.374], ["Ge", 0.2512, 0.9988, 0.3767], ["Si", 0.0003, 0.7523, 0.3743], ["Ge", 0.2474, 0.4963, 0.3744], ["Si", 0.4975, 0.2514, 0.3747], ["Ge", 0.7516, 0.9978, 0.3759], ["Si", 0.4975, 0.7509, 0.3728], ["Ge", 0.7528, 0.4986, 0.3758], ["Si", 0.1236, 0.1264, 0.3272], ["Si", 0.3764, 0.3736, 0.3272], ["Si", 0.1236, 0.6264, 0.3272], ["Si", 0.3764, 0.8736, 0.3272], ["Si", 0.6236, 0.1264, 0.3272], ["Si", 0.8764, 0.3736, 0.3272], ["Si", 0.6236, 0.6264, 0.3272], ["Si", 0.8764, 0.8736, 0.3272], ["Si", 0.9986, 0.0014, 0.2815], ["Si", 0.2514, 0.2486, 0.2815], ["Si", 0.9986, 0.5014, 0.2815], ["Si", 0.2514, 0.7486, 0.2815], ["Si", 0.4986, 0.0014, 0.2815], ["Si", 0.7514, 0.2486, 0.2815], ["Si", 0.4986, 0.5014, 0.2815], ["Si", 0.7514, 0.7486, 0.2815], ["Ge", 0.1236, 0.3736, 0.2348], ["Si", 0.3764, 0.1264, 0.2348], ["Ge", 0.1236, 0.8736, 0.2348], ["Si", 0.3764, 0.6264, 0.2348], ["Ge", 0.6236, 0.3736, 0.2348], ["Si", 0.8764, 0.1264, 0.2348], ["Ge", 0.6236, 0.8736, 0.2348], ["Si", 0.8764, 0.6264, 0.2348], ["Si", 0.9986, 0.2486, 0.187], ["Ge", 0.2514, 0.0014, 0.187], ["Si", 0.9986, 0.7486, 0.187], ["Ge", 0.2514, 0.5014, 0.187], ["Si", 0.4986, 0.2486, 0.187], ["Ge", 0.7514, 0.0014, 0.187], ["Si", 0.4986, 0.7486, 0.187], ["Ge", 0.7514, 0.5014, 0.187], ["Si", 0.1236, 0.1264, 0.1402], ["Si", 0.3764, 0.3736, 0.1402], ["Si", 0.1236, 0.6264, 0.1402], ["Si", 0.3764, 0.8736, 0.1402], ["Si", 0.6236, 0.1264, 0.1402], ["Si", 0.8764, 0.3736, 0.1402], ["Si", 0.6236, 0.6264, 0.1402], ["Si", 0.8764, 0.8736, 0.1402], ["Si", 0.002, 0.9994, 0.0939], ["Si", 0.2544, 0.248, 0.0903], ["Si", 0.0023, 0.4987, 0.0921], ["Si", 0.2474, 0.7516, 0.0953], ["Si", 0.4989, 0.0044, 0.0941], ["Si", 0.747, 0.2519, 0.0956], ["Si", 0.5002, 0.4992, 0.0938], ["Si", 0.7556, 0.7456, 0.0926], ["Ge", 0.128, 0.3737, 0.042], ["Si", 0.3855, 0.1266, 0.0412], ["Ge", 0.1227, 0.8715, 0.0446], ["Si", 0.3728, 0.627, 0.0512], ["Ge", 0.6264, 0.3754, 0.0451], ["Si", 0.877, 0.131, 0.052], ["Ge", 0.6268, 0.8765, 0.0494], ["Si", 0.8806, 0.6231, 0.0427], ["Si", 0.9803, 0.2569, 0.0023], ["Ge", 0.2858, 0.9633, 0.9979], ["Si", 0.0188, 0.7312, 0.9966], ["Ge", 0.2375, 0.5317, 0.9965], ["Si", 0.5313, 0.2347, 0.9961], ["Ge", 0.7386, 0.0243, 0.0032], ["Si", 0.4905, 0.7566, 0.0085], ["Ge", 0.779, 0.4702, 0.9932], ["O", 0.2577, 0.2118, 0.8608], ["O", 0.647, 0.8012, 0.7946], ["O", 0.0431, 0.257, 0.8835], ["Hf", 0.9661, 0.2788, 0.6388], ["Hf", 0.5039, 0.7285, 0.7511], ["Ga", 0.523, 0.4622, 0.7087], ["Hf", 0.6542, 0.0935, 0.8988], ["O", 0.6564, 0.368, 0.6842], ["O", 0.5181, 0.5313, 0.6421], ["O", 0.218, 0.5964, 0.5926], ["Hf", 0.607, 0.635, 0.9114], ["Ga", 0.3863, 0.9125, 0.9002], ["O", 0.9347, 0.3443, 0.8217], ["Ga", 0.4153, 0.2302, 0.7269], ["O", 0.2523, 0.1443, 0.5886], ["O", 0.4745, 0.3009, 0.8523], ["O", 0.5593, 0.7723, 0.6835], ["Hf", 0.3929, 0.8758, 0.5656], ["Ga", 0.4045, 0.1484, 0.8348], ["O", 0.4414, 0.9885, 0.6198], ["O", 0.7954, 0.6776, 0.6861], ["O", 0.1253, 0.2785, 0.7669], ["O", 0.0454, 0.766, 0.6794], ["O", 0.9282, 0.8148, 0.8381], ["O", 0.9679, 0.4426, 0.6171], ["Hf", 0.8408, 0.2752, 0.7689], ["O", 0.3296, 0.813, 0.7539], ["O", 0.8977, 0.4358, 0.7331], ["O", 0.4449, 0.7531, 0.8939], ["O", 0.6863, 0.5585, 0.8487], ["O", 0.004, 0.9668, 0.526], ["O", 0.3081, 0.5124, 0.9425], ["Hf", 0.6305, 0.6802, 0.6268], ["O", 0.7718, 0.2776, 0.5171], ["Ga", 0.7961, 0.5733, 0.7351], ["Ga", 0.6392, 0.398, 0.6193], ["O", 0.257, 0.2544, 0.949], ["O", 0.0794, 0.7709, 0.7706], ["O", 0.6266, 0.6213, 0.4807], ["O", 0.5238, 0.1469, 0.6866], ["O", 0.036, 0.1544, 0.9689], ["O", 0.1348, 0.1223, 0.4856], ["Hf", 0.7084, 0.1833, 0.6811], ["Hf", 0.5395, 0.9567, 0.6748], ["O", 0.1822, 0.7075, 0.856], ["Ga", 0.8111, 0.1766, 0.5628], ["O", 0.5402, 0.2752, 0.6006], ["O", 0.5117, 0.7528, 0.5861], ["O", 0.4829, 0.3597, 0.7602], ["Hf", 0.8776, 0.8841, 0.9021], ["Hf", 0.1187, 0.7493, 0.6136], ["Ga", 0.9178, 0.1552, 0.8618], ["O", 0.1225, 0.6379, 0.9787], ["O", 0.5007, 0.302, 0.949], ["O", 0.6416, 0.1429, 0.9784], ["O", 0.7336, 0.5005, 0.9339], ["O", 0.7694, 0.0208, 0.5613], ["O", 0.1431, 0.0058, 0.7599], ["O", 0.9493, 0.5419, 0.8707], ["O", 0.9797, 0.9069, 0.6155], ["Hf", 0.2791, 0.4775, 0.5424], ["Hf", 0.3616, 0.3552, 0.9089], ["O", 0.7606, 0.8065, 0.6152], ["O", 0.7146, 0.9978, 0.6688], ["Hf", 0.987, 0.9286, 0.7858], ["O", 0.244, 0.3262, 0.5103], ["O", 0.3859, 0.3603, 0.6813], ["O", 0.457, 0.9757, 0.5161], ["Hf", 0.3351, 0.6222, 0.8648], ["O", 0.3162, 0.3924, 0.6009], ["Hf", 0.3186, 0.5316, 0.6519], ["O", 0.3959, 0.8478, 0.9815], ["Hf", 0.1943, 0.7122, 0.7198], ["Hf", 0.1021, 0.0505, 0.5882], ["Ga", 0.7564, 0.7119, 0.8277], ["O", 0.759, 0.9906, 0.8554], ["O", 0.9169, 0.111, 0.7992], ["O", 0.251, 0.9784, 0.9362], ["O", 0.7787, 0.253, 0.62], ["O", 0.5273, 0.9402, 0.7457], ["O", 0.956, 0.798, 0.9533], ["Hf", 0.1369, 0.1532, 0.7126], ["Hf", 0.3827, 0.2237, 0.6255], ["O", 0.4865, 0.5096, 0.8859], ["O", 0.257, 0.4522, 0.8578], ["O", 0.7815, 0.2361, 0.8865], ["O", 0.8886, 0.3542, 0.9774], ["O", 0.7875, 0.7783, 0.5101], ["O", 0.7287, 0.5316, 0.5958], ["Hf", 0.0331, 0.648, 0.8247], ["O", 0.3093, 0.7616, 0.5169], ["O", 0.4986, 0.0249, 0.9156], ["O", 0.9667, 0.6931, 0.5793], ["O", 0.3382, 0.9757, 0.8421], ["O", 0.0648, 0.1015, 0.6539], ["O", 0.9796, 0.1886, 0.5773], ["O", 0.8835, 0.2143, 0.7019], ["O", 0.1543, 0.5948, 0.4888], ["Hf", 0.5451, 0.446, 0.8167], ["O", 0.1717, 0.54, 0.6989], ["O", 0.2096, 0.89, 0.5864], ["O", 0.8683, 0.9122, 0.7379], ["O", 0.566, 0.087, 0.8329], ["O", 0.5755, 0.6753, 0.9751], ["O", 0.4386, 0.5022, 0.515], ["O", 0.7354, 0.7574, 0.8898], ["Ga", 0.3052, 0.9647, 0.7802], ["O", 0.2701, 0.7277, 0.6581], ["Hf", 0.859, 0.8701, 0.5606], ["Hf", 0.8705, 0.8398, 0.6724], ["Ga", 0.898, 0.5389, 0.5749], ["O", 0.3621, 0.1278, 0.7737], ["O", 0.2972, 0.1469, 0.6875], ["Hf", 0.1273, 0.3446, 0.8308], ["O", 0.0005, 0.0192, 0.8856], ["O", 0.9518, 0.4875, 0.5184], ["O", 0.7689, 0.988, 0.9432], ["O", 0.1001, 0.3197, 0.6838], ["O", 0.7126, 0.3636, 0.8078], ["O", 0.4406, 0.6147, 0.8076], ["O", 0.4011, 0.5975, 0.7152], ["O", 0.6258, 0.5652, 0.7479], ["Ga", 0.0733, 0.4315, 0.7314], ["Hf", 0.8139, 0.425, 0.8681], ["O", 0.861, 0.6383, 0.7874], ["Hf", 0.1537, 0.1371, 0.9181], ["Hf", 0.6634, 0.9961, 0.7893], ["O", 0.6222, 0.1207, 0.4795], ["O", 0.1048, 0.5099, 0.7885], ["O", 0.7033, 0.1491, 0.7524]]}, "definitions": "The barrier for holes is the channel's valence edge less the insulator's, and that for electrons is the insulator's conduction edge less the channel's. By our own rule, the glass's valence edge passes over one filled level for every 20 anions, which in oxides usually puts it 0.2 to 0.7 eV under the highest, and with nitrogen can put it further. Its conduction edge passes over up to as many empty levels that are spread over fewer than ten atoms.", "run_times": ["r²SCAN and HSE06 on the channel's crystal in our DFT code (8 atoms): 120 s on 16 vCPUs (Intel Xeon).", "melt, quench and vibrations of the glass with PET-MAD, 6 runs (114 atoms): 1,248 to 3,515 s each on 4 vCPUs (AMD EPYC, Intel Xeon).", "r²SCAN relaxation of the glass in our DFT code, 6 runs (114 atoms): 141 to 385 s each on 16 vCPUs (AMD EPYC).", "levels of the glass in our DFT code, once with HSE06 and twice with dielectric-dependent PBE0, 6 runs (114 atoms): 635 to 1,113 s each on 16 vCPUs (AMD EPYC, Intel Xeon).", "melt and quench of the insulator on the channel with PET-MAD, 10 runs (218 atoms): 560 to 1,276 s each on 16 vCPUs (AMD EPYC, Intel Xeon).", "r²SCAN relaxation of the stack in our DFT code, 10 runs (218 atoms): 152 to 430 s each on 16 vCPUs (AMD EPYC, Intel Xeon)."]}